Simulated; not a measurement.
{"step": "the O vacancy + H₂ → 2 H on its cations", "site": "a vacancy of O", "place": "0.5 Å into the amorphous HfO₂ from interface 1, amorphous La₂O₃ under amorphous HfO₂", "stack": "amorphous La₂O₃ on amorphous HfO₂", "series": ["the reactions of one O vacancy (at O190, a vacancy of O) in a stack of amorphous La₂O₃ on amorphous HfO₂, by the reagent"], "model": "The clean cell has 210 atoms and is 11.0 × 11.0 Å in the plane. It repeats 13 Å of amorphous La₂O₃ and 12 Å of amorphous HfO₂, with no vacuum. The periodic stack has 13 Å of amorphous La₂O₃ and 12 Å of amorphous HfO₂, with two abrupt interfaces and no hydrogen. Both glasses were melted and quenched together, with walls to keep their cations from mixing, on the learned potential NEP89, and then annealed on the learned potential PET-MAD, while a restraint kept the layers from polarising along the normal. This one was chosen from 8 that r²SCAN relaxed, by their energies, gaps, built-in fields and odd coordinations. r²SCAN aged it by keeping whichever of 280 local disturbances lowered it, and relaxed its atoms and its period at a fixed area. It is one model of many possible local structures.", "method": "Plane-wave PAW DFT in our DFT code, with waves that fade out about a cutoff of 510 eV and end at 561, the one k-point (¼, ¼, ¼) and 0.01 eV of Gaussian smearing. A model of springs sketched routes for this step, with its possible partners and the sides from which they meet. PET-MAD and another learned potential followed those, and proposed 1 route. The meta-GGA r²SCAN took a single point at each one's top, and relaxed the ends of each, with all atoms free in a fixed lattice. It ran a climbing-image nudged elastic band of five inner images on 1 of them. The screened hybrid HSE06 then relaxed that route's ends and band again. The values in the double range-separated hybrid HISS are single points on HSE06's structures. The values in r²SCAN+rVV10 and the GGA RPBE are single points on r²SCAN's structures. The periodic images of each stage's fitted dipole are removed by this study's own model of layered dielectrics. Every functional's start, top and end were solved with a search for lower electronic states. This is one step at one site of one model, and another mechanism can be lower. The energies have no vibrations, tunnelling or temperature.", "known_errors": "Against 10 measured activation energies of H₂'s reaction with dangling bonds and of the H's loss, with zero-point terms, HSE06 was 0.35 eV off on average (16% of their size). That missed our marks, but beat predicting no change between like cases. The others' mean misses were: HISS 0.36 eV (17%), r²SCAN 0.39 eV (18%). At the Si and Ge of a channel, its barriers counted from H₂ in the gas were on average 0.33 eV too low (21%), and its energies to free an H atom 0.48 eV too high (18%). Some of the measured barriers count from H₂ dissolved in the oxide, which could move that first error by 0.1 eV (6%) either way. Those are all in Si, SiGe, SiC or SiO₂, and no other material's, passivant's or step's energy was checked. In 162 cases drawn at random, a wider search from another seed found a top over 0.1 eV lower in r²SCAN for 11, by up to 1.05 eV (65% of its barrier). In 124 cases, VASP's r²SCAN barrier on the same structures differed by 0.01 eV on average (0.9%). A site alone was relaxed once from the clean stack's structure, with no search for lower forms. ", "notes": ["In HSE06 and r²SCAN an atom over 5 Å away moves by over 0.4 Å between the ends, so the energies may include a change in the stack itself.", "The two paths differ in whether La3–O166, La27–O207 and La15–O71 change, so some of the functionals' spread may come from that.", "In HSE06, HISS, r²SCAN, r²SCAN+rVV10 and RPBE the start has an electron in the stack's own bands, or on atoms further from the site. Its energy then may depend on this thin cell, so no barrier or reaction energy uses it.", "In HSE06, HISS, r²SCAN, r²SCAN+rVV10 and RPBE the top is lower with more unpaired spins than the path had, and has that state's energy, without a relaxation of its own."], "conventions": "The reaction energy is the end's less the start's. Each is this route's own local minimum, with the reactants or the products side by side, and their lowest form can lie well under it. Atoms keep their numbers in the clean stack, but for added ones and the site's own H, which follow those, and z runs across the layers. Each near atom is given in one periodic image, so a bond may cross the cell's edge. An IAO charge is an atom's charge in our DFT code's intrinsic atomic orbitals.", "bonds_in_HSE06": {"broken": ["La3–O166", "La13–O41", "La14–O47", "La18–O37", "La29–O75", "Hf107–O140", "H211–H212"], "formed": ["La3–O80", "La15–O71", "La15–O80", "La21–H212", "La22–H212", "La26–O47", "La27–O41", "La30–O158", "Hf107–H211", "Hf119–O140", "Hf130–O152"]}, "reverse_barrier_eV": {"HSE06": 3.52, "HISS": 3.75, "r²SCAN": 3.41, "r²SCAN+rVV10": 3.39, "RPBE": 3.2}, "eV over the neutral site alone and H₂ in the gas": {"top": {"HSE06": 1.8, "HISS": 1.84, "r²SCAN": 1.55, "r²SCAN+rVV10": 1.41, "RPBE": 2.09}, "end": {"HSE06": -1.72, "HISS": -1.91, "r²SCAN": -1.86, "r²SCAN+rVV10": -1.98, "RPBE": -1.1}}, "paths": {"HSE06": {"note": "These energies are of the electronic state that the band followed. With the atoms unmoved, the search for lower states lowered the top by 0.53 eV. Only the start, top and end were searched.", "distance_along_it_angstrom": [0.0, 0.69, 1.69, 2.69, 3.69, 4.76, 5.64], "uncorrected_energy_eV": [0.0, 0.4, -2.42, -3.22, -3.49, -3.62, -3.65], "lengths_angstrom": {"La3–O80": [4.24, 4.11, 3.94, 3.62, 3.34, 3.17, 2.51], "La3–O166": [2.7, 2.77, 2.78, 2.82, 2.88, 3.02, 3.45], "La13–O41": [2.79, 2.8, 2.81, 2.86, 3.19, 3.95, 4.14], "La14–O47": [2.56, 2.62, 2.81, 3.15, 3.77, 4.18, 4.28], "La15–O71": [3.45, 3.41, 3.36, 3.32, 3.36, 3.34, 3.13], "La15–O80": [3.39, 3.36, 3.21, 2.98, 2.85, 2.83, 2.89], "La18–O37": [3.04, 3.07, 3.07, 3.12, 3.28, 3.45, 3.63], "La21–H212": [3.82, 3.5, 3.02, 2.69, 2.8, 2.7, 2.6], "La22–H212": [4.58, 4.28, 3.79, 3.22, 2.76, 2.77, 2.78], "La26–O47": [4.06, 4.02, 3.93, 3.63, 3.03, 2.62, 2.56], "La26–H212": [3.24, 3.23, 3.49, 3.92, 4.34, 4.33, 4.32], "La27–O41": [3.61, 3.62, 3.64, 3.63, 3.39, 2.65, 2.55], "La29–O75": [2.84, 2.95, 3.17, 3.37, 3.41, 3.4, 3.39], "La30–O158": [3.47, 3.44, 3.41, 3.28, 3.07, 2.99, 2.96], "La35–H211": [2.63, 2.69, 2.86, 2.78, 2.62, 2.62, 2.66], "Hf107–O140": [2.19, 2.29, 2.52, 2.88, 3.05, 3.04, 3.02], "Hf107–H211": [2.66, 2.41, 1.87, 1.92, 1.98, 1.98, 2.0], "Hf116–H211": [2.41, 2.45, 2.44, 2.27, 2.17, 2.16, 2.13], "Hf119–O140": [2.95, 2.85, 2.73, 2.37, 2.25, 2.26, 2.26], "Hf130–O152": [2.95, 2.85, 2.79, 2.68, 2.56, 2.54, 2.51], "H211–H212": [0.77, 0.8, 1.7, 2.12, 2.27, 2.28, 2.3]}}, "r²SCAN": {"note": "These energies are of the electronic state that the band followed. With the atoms unmoved, the search for lower states lowered the top by 0.37 eV. Only the start, top and end were searched.", "distance_along_it_angstrom": [0.0, 0.94, 1.85, 2.84, 3.65, 4.41, 5.29], "uncorrected_energy_eV": [0.0, 0.26, -2.24, -3.22, -3.41, -3.47, -3.53], "lengths_angstrom": {"La3–O80": [4.13, 4.01, 3.9, 3.58, 3.32, 3.23, 3.09], "La13–O41": [2.76, 2.76, 2.76, 2.79, 2.94, 3.42, 3.95], "La14–O47": [2.57, 2.61, 2.75, 3.0, 3.5, 3.93, 4.16], "La15–O80": [3.22, 3.09, 3.0, 2.82, 2.77, 2.76, 2.77], "La18–O37": [3.01, 3.03, 3.03, 3.07, 3.18, 3.3, 3.42], "La21–H212": [3.8, 3.45, 3.03, 2.68, 2.83, 2.77, 2.7], "La22–H212": [4.59, 4.3, 3.82, 3.18, 2.71, 2.72, 2.77], "La26–O47": [4.08, 4.03, 3.97, 3.73, 3.26, 2.81, 2.61], "La26–H212": [3.24, 3.24, 3.51, 3.98, 4.38, 4.37, 4.33], "La27–O41": [3.6, 3.61, 3.62, 3.63, 3.56, 3.13, 2.62], "La27–O207": [3.13, 3.17, 3.18, 3.2, 3.3, 3.51, 3.93], "La29–O75": [2.88, 2.94, 3.1, 3.35, 3.4, 3.39, 3.36], "La30–O158": [3.53, 3.41, 3.37, 3.26, 3.09, 3.02, 2.99], "La35–H211": [2.63, 2.65, 2.8, 2.72, 2.6, 2.6, 2.62], "Hf107–O140": [2.21, 2.79, 2.93, 3.0, 3.04, 3.03, 3.02], "Hf107–H211": [2.66, 2.41, 1.9, 1.94, 1.98, 1.98, 1.98], "Hf116–H211": [2.41, 2.38, 2.24, 2.19, 2.18, 2.18, 2.16], "Hf119–O140": [2.93, 2.36, 2.32, 2.3, 2.27, 2.27, 2.27], "Hf130–O152": [2.84, 2.47, 2.43, 2.45, 2.46, 2.45, 2.44], "H211–H212": [0.77, 0.79, 1.51, 2.09, 2.33, 2.32, 2.29]}}}, "hydrogen's_vibrations_in_r²SCAN": {"moving_atoms_with_all_others_held": ["H211", "H212"], "harmonic_modes_per_cm": {"start": [401, 457, 704, 870, 1040, 3982], "top": ["542i", 381, 461, 798, 1102, 3360], "end": [706, 829, 990, 1068, 1377, 1484], "H₂ in the gas": [4437]}, "zero_point_energy_to_add_eV": {"barrier": {"H": -0.084, "D": -0.059}, "top_over_H₂_in_the_gas": {"H": 0.1, "D": 0.07}, "reverse_barrier": {"H": -0.022, "D": -0.015}, "reaction_energy": {"H": -0.062, "D": -0.044}}}, "rates": {"about": "Estimates as (kT/h) exp(−barrier/kT), with any zero-point term above, and with no entropy or tunnelling. They are for atoms that already lie as at that end, so the supply of a reactant isn't in them. A barrier under 0.15 eV has none, nor has a path with no top between its ends, or an end that is held or that lies over a dip. The isotope ratio is from the harmonic partition functions of the modes above. An error of 0.1 eV is a factor of 18 at 125 °C, and of 6 at 400 °C.", "reverse at 125 °C": {"log10_per_second": {"HSE06": -31.4, "HISS": -34.3, "r²SCAN": -30.0, "r²SCAN+rVV10": -29.7, "RPBE": -27.3}, "spread_in_decades": 7.0, "rate_over_that_with_D_for_every_moving_H": 1.0}, "reverse at 400 °C": {"log10_per_second": {"HSE06": -13.0, "HISS": -14.8, "r²SCAN": -12.2, "r²SCAN+rVV10": -12.1, "RPBE": -10.6}, "spread_in_decades": 4.2, "rate_over_that_with_D_for_every_moving_H": 1.1}}, "electrons_in_HSE06": {"gap of amorphous La₂O₃, eV": 4.72, "start": {"iao_charges": {"H211": 0.06, "H212": 0.04, "Hf107": 1.51, "Hf116": 1.43, "La35": 1.0, "La26": 0.92}, "hirshfeld_spins": {"La26": 0.14, "La17": -0.07, "La20": -0.05, "La2": -0.04}}, "top": {"iao_charges": {"H211": 0.01, "H212": -0.06, "Hf107": 1.36, "Hf116": 1.41, "La35": 0.99, "La26": 1.04}, "hirshfeld_spins": {"Hf107": 0.28, "La17": -0.23, "La21": -0.22, "La2": -0.15}, "localised orbitals over the valence edge of amorphous La₂O₃": [{"eV": 2.92, "spin": "down", "filling": 1.0, "largest_shares": {"La21": 0.2, "La17": 0.2, "La26": 0.12, "La2": 0.1}}, {"eV": 3.67, "spin": "up", "filling": 1.0, "largest_shares": {"H211": 0.21, "Hf107": 0.18, "H212": 0.17, "O135": 0.04}}]}, "end": {"iao_charges": {"H211": -0.27, "H212": -0.26, "Hf107": 1.48, "Hf116": 1.34, "La35": 1.03, "La26": 1.13}}}, "ends_in_HSE06": {"start": [{"atom": "H211", "bonds_angstrom": {"H212": 0.768}}, {"atom": "H212", "bonds_angstrom": {"H211": 0.768, "Hf116": 2.351, "La35": 2.558}, "bond_angles_degrees": [85.0, 86.6, 122.5]}, {"atom": "Hf107", "bonds_angstrom": {"O135": 2.071, "O147": 2.099, "O165": 2.116, "O179": 2.153, "O152": 2.16, "O140": 2.192, "O151": 2.322}}, {"atom": "Hf116", "bonds_angstrom": {"O80": 1.971, "O81": 2.0, "O156": 2.054, "O151": 2.174, "O85": 2.174, "H212": 2.351, "O131": 2.424}}, {"atom": "La35", "bonds_angstrom": {"O64": 2.197, "O58": 2.358, "O169": 2.403, "O194": 2.457, "O87": 2.505, "H212": 2.558, "O62": 2.612, "O206": 2.864}}, {"atom": "La26", "bonds_angstrom": {"O81": 2.376, "O40": 2.4, "O75": 2.439, "O62": 2.486, "O135": 2.566, "O65": 2.634}}], "end": [{"atom": "H211", "bonds_angstrom": {"Hf107": 1.995, "Hf116": 2.129, "La35": 2.657}, "bond_angles_degrees": [110.4, 114.1, 132.8]}, {"atom": "H212", "bonds_angstrom": {"Hf116": 1.981, "La35": 2.405, "La21": 2.601, "La22": 2.784}, "bond_angles_degrees": [86.3, 96.1, 101.3, 110.1, 127.7, 130.7]}, {"atom": "Hf107", "bonds_angstrom": {"H211": 1.995, "O165": 2.103, "O135": 2.122, "O147": 2.137, "O151": 2.17, "O179": 2.172, "O152": 2.268}}, {"atom": "Hf116", "bonds_angstrom": {"H212": 1.981, "O81": 1.992, "O151": 2.118, "H211": 2.129, "O85": 2.188, "O156": 2.197, "O80": 2.286, "O131": 2.366}}, {"atom": "La35", "bonds_angstrom": {"O64": 2.286, "H212": 2.405, "O169": 2.412, "O194": 2.416, "O58": 2.465, "O62": 2.526, "O87": 2.651, "H211": 2.657, "O206": 3.05}}, {"atom": "La26", "bonds_angstrom": {"O81": 2.305, "O40": 2.375, "O62": 2.477, "O65": 2.532, "O47": 2.564, "O135": 2.655, "O75": 2.684}}]}, "near_atoms_in_HSE06_angstrom": {"start": {"H212": [-0.13, -0.25, 0.25], "H211": [0.06, 0.06, 0.93], "Hf116": [-1.35, 1.73, -0.1], "O81": [-1.69, 0.22, -1.37], "La35": [2.39, -0.41, -0.19], "O62": [0.56, -2.15, -0.87], "O131": [0.13, 2.23, 1.76], "O151": [-2.33, 0.62, 1.49], "O80": [-0.06, 2.54, -1.35], "O64": [1.84, 0.13, -2.25], "O152": [0.11, -0.46, 3.01], "Hf107": [-1.66, -1.46, 2.28], "O194": [1.85, -2.08, 1.53], "La26": [-1.71, -2.1, -1.87], "O135": [-1.74, -2.69, 0.62], "O169": [2.86, 1.05, 1.65], "La21": [0.0, 0.95, -3.37], "O179": [-0.16, -2.97, 2.6], "Hf130": [1.71, 2.02, 3.06], "O156": [-3.2, 2.39, -0.7], "O85": [-1.5, 3.74, 0.7], "O58": [3.38, -2.45, -0.84], "La22": [0.94, 4.2, 0.02], "O87": [4.35, 1.08, -0.62], "O147": [-3.74, -1.59, 2.08], "O65": [-4.06, -2.03, -0.68], "O165": [-2.44, -0.48, 3.99], "Hf93": [-0.65, 0.11, 4.84], "O206": [4.47, -1.34, 1.54], "O75": [-0.72, -3.67, -3.46], "O71": [1.75, 2.26, -4.17], "O140": [-2.41, -3.1, 3.53], "O40": [-3.4, -2.15, -3.58], "O47": [-1.45, 0.15, -5.25], "O166": [-4.73, 0.58, -2.73], "La3": [-3.85, 3.1, -3.14], "La15": [0.2, 5.24, -3.39], "La30": [5.37, -2.13, -2.53], "O158": [5.25, -4.05, 0.36], "O37": [-3.62, 2.35, -5.21], "La29": [-3.39, -4.59, -3.78], "Hf119": [-3.91, 5.37, 3.36], "La14": [-1.28, 0.91, -7.69], "La18": [-2.16, 4.66, -6.55], "La13": [-5.28, 2.83, -6.76], "O41": [4.73, 2.25, -9.31], "La27": [4.41, 1.04, 12.17]}, "top, those over 0.1 Å from the start": {"H212": [0.0, 0.0, 0.0], "H211": [-0.16, -0.24, 0.75], "O81": [-1.82, 0.26, -1.41], "O135": [-1.8, -2.78, 0.62], "O75": [-0.64, -3.6, -3.46]}, "end, those over 0.1 Å from the start": {"H212": [0.59, 1.42, -0.59], "H211": [-0.48, -0.24, 0.6], "Hf116": [-1.3, 1.62, -0.05], "O81": [-1.83, 0.31, -1.46], "La35": [2.07, -0.42, -0.14], "O62": [0.46, -2.22, -0.91], "O131": [0.04, 2.2, 1.81], "O151": [-2.47, 0.74, 1.48], "O80": [-0.79, 2.94, -1.84], "O64": [1.86, -0.09, -2.39], "O152": [0.25, -0.29, 3.04], "Hf107": [-1.56, -1.17, 1.99], "O194": [1.77, -2.17, 1.51], "La26": [-1.77, -1.94, -1.94], "O169": [2.81, 0.96, 1.7], "La21": [0.12, 1.08, -3.13], "O179": [-0.32, -2.82, 2.66], "Hf130": [1.58, 1.83, 3.1], "O156": [-3.34, 2.25, -0.56], "O58": [3.24, -2.49, -0.81], "La22": [0.85, 4.13, -0.03], "O87": [4.23, 1.05, -0.59], "O165": [-2.36, -0.62, 3.86], "O75": [-0.37, -3.59, -3.53], "O71": [1.75, 2.41, -4.09], "O140": [-2.7, -3.57, 3.42], "O40": [-3.5, -2.45, -3.49], "O47": [-1.21, -0.64, -4.08], "O166": [-4.97, 0.08, -2.58], "La3": [-3.08, 2.95, -2.88], "La15": [0.27, 5.09, -3.45], "La30": [5.25, -2.33, -2.29], "O158": [5.26, -3.96, 0.18], "O37": [-3.33, 1.92, -4.88], "La29": [-3.54, -4.75, -3.81], "Hf119": [-3.87, 5.5, 3.38], "La14": [-1.3, 1.03, -8.03], "La18": [-2.0, 4.77, -6.69], "La13": [-5.01, 2.79, -6.34], "O41": [4.73, 1.97, -10.19], "La27": [4.3, 1.18, 12.28]}}, "run_times": ["r²SCAN relaxation in our DFT code (210 atoms): 86 s on 16 vCPUs (AMD EPYC).", "r²SCAN single point with a search for lower states in our DFT code, 6 runs (209 to 211 atoms): 409 to 2,490 s each on 16 vCPUs (AMD EPYC, Intel Xeon, Intel Xeon 6975P-C).", "sketches of the reaction's routes from a model of springs: 6 s on 2 vCPUs (AMD EPYC).", "searches for saddles and their ends with a learned potential, and not DFT (211 atoms): 28 s on one shared H100.", "search of the reaction's routes with the learned potential PET-MAD (211 atoms): 924 s on 16 vCPUs (AMD EPYC).", "r²SCAN single point in our DFT code (211 atoms): 189 s on 16 vCPUs (Intel Xeon).", "r²SCAN relaxation of a reaction's end in our DFT code, 3 runs (209 to 211 atoms): 292 to 1,180 s each on 16 vCPUs (AMD EPYC, Intel Xeon).", "r²SCAN elastic band in our DFT code (211 atoms): 4,750 s on 16 vCPUs (Intel Xeon 6975P-C).", "HSE06 relaxation in our DFT code (210 atoms): 26 s on one H200.", "HSE06 single point with a search for lower states in our DFT code (210 atoms): 53 s on one H200.", "HSE06 relaxation of a reaction's end in our DFT code, 2 runs (211 atoms): 1,275 to 2,519 s each on 16 vCPUs (AMD EPYC 9755, Intel Xeon).", "HSE06 elastic band in our DFT code (211 atoms): 338 s on one H100.", "HSE06 single point with a search for lower states in our DFT code, 5 runs (209 to 211 atoms): 56 to 243 s each on one H100.", "HSE06 relaxation of a reaction's end in our DFT code (209 atoms): 33 s on one H100.", "HISS single point with a search for lower states in our DFT code, 5 runs (209 to 211 atoms): 73 to 215 s each on one H100.", "HISS single point with a search for lower states in our DFT code (210 atoms): 81 s on one H200.", "RPBE single point with a search for lower states in our DFT code, 6 runs (209 to 211 atoms): 195 to 1,657 s each on 16 vCPUs (AMD EPYC, Intel Xeon, Intel Xeon 6975P-C).", "r²SCAN+rVV10 single point with a search for lower states in our DFT code, 6 runs (209 to 211 atoms): 262 to 1,920 s each on 16 vCPUs (AMD EPYC, Intel Xeon, Intel Xeon 6975P-C).", "r²SCAN displacements of hydrogen in our DFT code, 3 runs (211 atoms): 661 to 1,365 s each on 16 vCPUs (AMD EPYC, AMD EPYC 9755, Intel Xeon)."]}